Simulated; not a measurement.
{"formula": "Na2ZrI6", "space_group": "R-3", "property": "orbital make-up of the electronic states", "method": {"name": "r²SCAN+rVV10, with Löwdin's projections of the states", "program": "our DFT code", "known_error": "In our tests on 61 crystals, our DFT code and VASP agreed within 0.05 eV on a centre and 1 point on a share nine times in ten, but another choice of orbitals often changes a share by 10 to 60% of itself, and typically moves a centre by 0.1 eV, or by 0.3 for an early metal's d and 0.7 for a metal's p."}, "notes": ["Our DFT code projects the states on free atoms' orbitals, made orthogonal by Löwdin's method, and our own script averages over energy, so counts and shares are approximate.", "A shell's centre is the mean energy of the middle 80% of its filled states, over all its element's atoms, and its marks are the means around their 10% and 90% points. Its count includes its share of the bonds, so a formally empty shell has one too.", "Energies are from the valence-band top, and states are counted down to −17 eV. A shell may have gaps between its marks, so its centre is a mean and needn't be a level. Weight in a distant band can pull a mark far out, and the centre too.", "The shares of the highest filled and the lowest empty state are means over any states that are degenerate with them. Those within 0.3 eV can differ, since a flatter band nearby can outweigh that state.", "The rest of the states lies in shells that aren't named, such as most elements' outer s, or in no orbital, as between the atoms. Most metals' empty p shells aren't projected on, so their neighbours' counts and shares take in part of that weight.", "These states are calculated without spin–orbit coupling, which would split I 5p.", "The remaining notes are on the crystal's structure and ground state.", "The gap of a halide in r²SCAN+rVV10 is typically 25 to 35% too narrow, by our tests.", "With spin–orbit coupling a gap in r²SCAN+rVV10 is usually too narrow, so it needn't be nearer the real one than the gap without."], "caution": "The crystal's structure or ground state is in some doubt; see the notes after the results.", "structure": {"cell": {"a": 7.599, "c": 20.29}, "sites": [["Na", "6c", 0, 0, 0.3282], ["Zr", "3a", 0, 0, 0], ["I", "18f", 0.011, 0.3107, 0.0842]], "relaxed_in": "r²SCAN+rVV10", "starting_structure": "a calculated one, made by putting other elements into a structure from the Materials Project or the Crystallography Open Database and relaxing it with the learned potential PET-OMat"}, "values": {"filled_shells": {"Zr 4d": {"electrons_per_atom": 2.6, "centre_eV": null, "lower_mark_eV": null, "upper_mark_eV": -1.4}, "I 5p": {"electrons_per_atom": 5.4, "centre_eV": -1.49, "lower_mark_eV": -2.8, "upper_mark_eV": -0.4}}, "shares_within_0.3_eV_of_the_valence_band_top_percent": {"I 5p": 98, "Zr 4d": 1, "the rest": 1}, "shares_within_0.3_eV_of_the_conduction_band_bottom_percent": {"Zr 4d": 80, "I 5p": 16, "the rest": 5}, "shares_of_the_highest_filled_state_percent": {"I 5p": 99, "the rest": 1}, "shares_of_the_lowest_empty_state_percent": {"Zr 4d": 83, "I 5p": 10, "the rest": 7}}, "ground_state": {"method": "r²SCAN+rVV10", "program": "our DFT code", "energy_above_hull_meV_per_atom": 0, "magnetic_order": "none"}, "notes_on_the_results": {"notes": ["Part of Zr 4d lies far down, among the s bands, which pull its lower mark down to −7.1 eV, and can pull its centre too, which comes out at −2.32 eV, so neither is given as a value.", "The remaining notes are on the crystal's structure and ground state.", "Learned potentials relaxed some other structures of this formula and put them higher, and DFT didn't calculate them, so one may still be lower."]}, "run_times": {"this_property": ["Our DFT code, r²SCAN+rVV10 single point with density of states (9 atoms, 4×4×4 k-mesh, 9×9×9 k-mesh for the density of states): 24 s on 16 vCPUs (Intel Xeon)."]}}